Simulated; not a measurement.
{"material": "amorphous SiO₂/largely crystalline HfO₂ with an oxide layer of Gd, at 10.9×10¹⁴ cations/cm²", "family": "thinner and thicker dipole layers between amorphous silica and largely crystalline hafnia", "design": {"dopant": "Gd", "codopant": null, "share": 50, "cations": 12}, "added_cations_1e14_per_cm2": {"Gd": 10.88}, "method": "Learned potentials made this structure. NEP89 quenched the two films, and PET-MAD relaxed them, and then, with every mass set to 25 u, melted the middle of the stack at 5000 K, held it at 3200 K for 4.5 ps, cooled it to 1400 K in 9 ps and then to 100 K, and relaxed it. r²SCAN in VASP at 420 eV (PAW, Γ point, dipole correction) then relaxed it for up to 12 steps, towards 0.12 eV/Å. Atoms tagged 0 stayed where the potentials put them, and those tagged 2 moved as one body. A threshold shift is the vacuum step of a blank, which is the same stack with a layer of HfO₂, less this stack's. The learned potential is poor for open 4f shells, so it melted Y in place of Gd, and only the DFT relaxation tells the two apart. There Gd is trivalent, with its 4f electrons held in the core, so their levels are left out of the gap. Our DFT code has no PAW file of Eu, Gd or Yb with 4f in the core, so VASP calculated these cells. The undoped ones are our DFT code's. The blank's layer has as many cations as this one. What HSE06 adds to the blank is taken from a blank with eight. No cell was tested for whether bonds still join the silica to the hafnia.", "check_against_measurements": "At this dose the method failed its check. With La, Al and Y, mean shifts from the blank were 0.37 V off, where predicting no shift gives 0.29, though the three came out in the measured order. From the stack with no layer, which wasn't the check's zero, they were 0.20 V off. The measured values were interpolated or scaled from other doses, and the other elements and quantities are unchecked at this one. Measured with Gd alone, in other stacks: about −0.35 V from a cap of unknown dose, though +0.11 V without the gate's silicon overlayer (Caraveo-Frescas et al., Applied Physics Letters, 2012).", "limits": "There is no silicon channel, gate metal or fixed charge, and the layer was put at the interface by hand. The potentials have no explicit long-range electrostatics. PET-MAD's energies favour large dipoles more than r²SCAN's do, so it probably exaggerates differences between layers. The slab's free faces can set its gap. The melt's height is fixed by an assumed volume for each oxide, which the added thickness mostly repeats.", "note": "This is one small glass. Its step scatters from glass to glass by 0.6 to 1.2 V, depending on the layer, so only the mean of many is a prediction. A state's shares are of its weight inside VASP's PAW spheres, and another division would give other shares.", "zero_of_the_shifts": "The blank only adds HfO₂ to HfO₂, which should shift nothing, yet its vacuum step lies 0.41 ± 0.05 V from that of the stack with no layer, for an unknown cause. So the zero of these shifts is unsure by about that much, and those from the blank were mostly more negative than the measured ones.", "threshold_shift_of_all_cells_V": {"mean": -0.701, "standard_error": 0.078, "cells": 128, "mean_from_the_stack_with_no_layer": -0.291}, "r2SCAN": {"vacuum_step_hafnia_less_silica_eV": 0.109, "slab_gap_eV": 3.892, "highest_filled_state_shares": {"O": 0.95, "Si": 0.0, "Hf": 0.05, "Gd": 0.0}, "lowest_empty_state_shares": {"O": 0.43, "Si": 0.46, "Hf": 0.0, "Gd": 0.12}, "threshold_shift_V": -1.12, "largest_force_left_eV_per_angstrom": 0.064, "dopants": {"Gd": {"effective_coordination_number": 5.48, "oxygen_bond_angstrom": 2.294, "share_of_its_oxygens_on_Si": 0.4, "share_of_its_oxygens_on_Hf": 0.57}}, "Si_O_Si_bridges": 40, "oxygens_on_one_Si": 16, "O_O_bonds": 0}, "structure_from_the_learned_potentials": {"cell_angstrom": [10.5, 10.5, 31.0], "elements": "O O Si O O O O O O Si Si O Si Si Si O O O Si O O O Si O O O Si Si O O Si O O O Si O Si O O Si O O O O O Si O Si O Si Si O O Si Si Si O O O O O Si O O O O Si Si O O O O Hf O O Hf Hf O O Hf O O O Hf O O O O O O O O O Hf O O O Hf Hf O O Hf O Hf O O Hf O Hf O Hf O O O Hf O Hf Hf O O O O O Hf Hf O Hf Hf Hf Hf O O O O O O Hf O O O O Hf O O Gd Gd O O O Gd O O O O O O O O O Gd O Gd O Gd Gd O Gd O Gd O O Gd Gd Gd", "tags": "011110111000001011111011111000010110111000100010011000110110111011010101211221211111222112112222112221111222212121111222221121121111112211222222111111111111111111111111111111", "positions_angstrom": [[4.499, 5.243, 8.22], [2.129, 2.651, 9.706], [5.916, 2.255, 13.91], [4.642, 5.513, 15.575], [1.464, 5.526, 12.569], [5.368, 9.921, 8.05], [7.211, 2.745, 14.685], [8.571, 9.749, 10.678], [7.787, 4.906, 11.119], [0.792, 3.009, 8.871], [7.914, 2.068, 6.596], [8.447, 5.785, 8.73], [2.76, 0.124, 5.856], [0.438, 2.083, 6.086], [8.908, 5.868, 10.328], [2.792, 8.955, 5.442], [2.76, 5.25, 10.263], [8.892, 7.236, 11.199], [0.666, 4.297, 13.293], [5.919, 0.688, 13.439], [9.999, 9.312, 12.89], [0.823, 3.657, 5.701], [3.432, 8.322, 10.903], [5.744, 1.179, 10.012], [7.438, 8.8, 12.757], [0.493, 1.487, 11.718], [1.724, 1.594, 12.735], [3.788, 9.513, 8.243], [1.086, 4.467, 8.152], [6.609, 2.054, 5.591], [2.963, 7.455, 6.273], [4.489, 7.22, 10.221], [4.731, 3.863, 5.966], [8.337, 1.985, 11.635], [4.253, 5.7, 9.776], [4.02, 1.155, 5.437], [1.494, 6.024, 11.004], [10.012, 3.791, 12.31], [3.922, 8.816, 12.323], [8.201, 5.135, 7.273], [9.337, 1.757, 5.843], [6.716, 5.608, 6.704], [1.612, 0.282, 13.732], [8.079, 3.522, 7.3], [2.84, 0.066, 7.475], [6.01, 0.874, 8.466], [1.951, 7.582, 10.945], [5.057, 2.26, 6.124], [9.622, 5.495, 6.502], [9.773, 2.508, 11.334], [6.41, 4.535, 11.919], [3.342, 8.028, 7.75], [1.396, 0.926, 5.396], [5.08, 5.308, 6.691], [0.056, 10.196, 14.185], [6.11, 5.784, 14.918], [7.493, 1.018, 7.787], [0.399, 9.102, 15.344], [7.216, 5.278, 15.975], [1.676, 6.366, 6.29], [0.053, 5.648, 10.35], [7.457, 8.225, 14.312], [9.959, 2.971, 9.783], [4.261, 6.503, 5.893], [3.427, 9.557, 9.829], [6.258, 5.329, 13.318], [0.707, 5.04, 6.64], [8.862, 8.723, 11.842], [0.707, 1.94, 7.668], [3.211, 1.412, 12.148], [5.08, 1.998, 7.737], [4.461, 2.381, 14.625], [9.033, 4.67, 24.065], [8.8, 5.955, 19.807], [2.003, 1.139, 17.684], [3.782, 2.083, 25.171], [7.282, 2.084, 25.173], [4.209, 7.551, 20.958], [5.531, 6.032, 25.546], [5.55, 8.887, 20.288], [5.646, 10.226, 21.918], [9.04, 10.007, 21.979], [2.745, 6.186, 19.366], [1.157, 5.79, 18.167], [0.278, 8.806, 23.789], [9.034, 3.228, 25.595], [3.781, 8.806, 23.786], [7.332, 10.014, 19.821], [8.91, 4.778, 22.006], [3.786, 6.084, 23.587], [0.524, 4.406, 19.635], [0.437, 7.302, 20.746], [7.276, 8.804, 23.788], [9.026, 9.918, 24.072], [7.28, 6.086, 23.587], [9.027, 0.784, 25.545], [2.025, 4.927, 21.944], [3.744, 5.489, 21.108], [5.529, 9.922, 24.075], [7.286, 3.555, 23.779], [2.031, 3.225, 25.589], [0.263, 0.524, 21.343], [6.475, 2.027, 20.242], [7.138, 9.337, 17.241], [9.114, 1.583, 20.439], [0.282, 6.086, 23.586], [5.534, 4.672, 24.064], [5.53, 0.787, 25.552], [0.278, 7.329, 25.175], [0.38, 9.828, 19.756], [3.78, 7.33, 25.175], [2.037, 10.12, 21.919], [9.026, 8.474, 25.6], [9.822, 2.079, 17.655], [0.996, 2.588, 18.667], [6.239, 5.29, 19.399], [0.153, 5.468, 21.287], [0.28, 2.082, 25.169], [2.03, 6.03, 25.542], [3.784, 3.554, 23.777], [2.03, 0.783, 25.542], [0.278, 0.835, 23.586], [2.589, 8.917, 18.013], [7.43, 0.687, 21.481], [7.276, 7.33, 25.176], [7.125, 7.71, 20.954], [8.096, 1.422, 18.627], [2.03, 9.917, 24.07], [7.266, 5.801, 21.281], [7.938, 5.475, 17.948], [8.686, 7.225, 14.397], [1.533, 1.906, 20.555], [4.021, 10.345, 19.881], [5.552, 4.964, 21.948], [3.788, 0.835, 23.588], [2.03, 8.473, 25.598], [5.577, 3.396, 19.093], [6.448, 0.715, 17.591], [7.277, 0.836, 23.589], [0.282, 3.555, 23.775], [5.527, 8.476, 25.604], [2.034, 4.669, 24.064], [9.03, 6.032, 25.544], [5.532, 3.23, 25.59], [3.414, 3.77, 15.988], [3.946, 10.33, 13.822], [4.002, 3.527, 20.373], [0.02, 4.66, 14.701], [8.903, 10.075, 17.866], [4.082, 0.319, 17.694], [7.482, 9.466, 15.326], [5.898, 3.013, 12.341], [1.717, 3.04, 13.545], [5.212, 4.713, 10.717], [9.846, 1.045, 14.706], [7.827, 7.501, 17.814], [4.468, 2.776, 17.597], [6.078, 7.432, 14.777], [0.144, 7.593, 17.901], [2.266, 8.523, 20.151], [4.057, 9.578, 15.807], [10.352, 6.826, 15.633], [5.372, 8.661, 18.191], [0.642, 9.855, 17.439], [4.012, 2.552, 10.527], [9.747, 5.178, 17.154], [3.82, 7.633, 16.735], [1.794, 3.914, 17.442], [9.126, 8.244, 19.64], [7.515, 3.347, 18.067], [2.038, 6.338, 16.388], [3.578, 1.348, 21.366], [9.09, 3.025, 15.636], [7.053, 0.403, 11.596]]}, "structure_after_r2SCAN": {"cell_angstrom": [10.5, 10.5, 31.0], "elements": "O O Si O O O O O O Si Si O Si Si Si O O O Si O O O Si O O O Si Si O O Si O O O Si O Si O O Si O O O O O Si O Si O Si Si O O Si Si Si O O O O O Si O O O O Si Si O O O O Hf O O Hf Hf O O Hf O O O Hf O O O O O O O O O Hf O O O Hf Hf O O Hf O Hf O O Hf O Hf O Hf O O O Hf O Hf Hf O O O O O Hf Hf O Hf Hf Hf Hf O O O O O O Hf O O O O Hf O O Gd Gd O O O Gd O O O O O O O O O Gd O Gd O Gd Gd O Gd O Gd O O Gd Gd Gd", "tags": "011110111000001011111011111000010110111000100010011000110110111011010101211221211111222112112222112221111222212121111222221121121111112211222222111111111111111111111111111111", "positions_angstrom": [[4.499, 5.243, 8.22], [2.097, 2.658, 9.725], [5.915, 2.209, 13.861], [4.755, 5.406, 15.514], [1.482, 5.48, 12.554], [5.368, 9.921, 8.05], [7.181, 2.742, 14.633], [8.569, 9.68, 10.565], [7.866, 4.849, 11.092], [0.792, 3.009, 8.871], [7.914, 2.068, 6.596], [8.447, 5.785, 8.73], [2.76, 0.124, 5.856], [0.438, 2.083, 6.086], [8.971, 5.814, 10.304], [2.792, 8.955, 5.442], [2.844, 5.193, 10.306], [8.977, 7.191, 11.133], [0.669, 4.236, 13.248], [5.984, 0.636, 13.422], [9.975, 9.321, 12.79], [0.823, 3.657, 5.701], [3.443, 8.292, 10.875], [5.73, 1.175, 9.998], [7.438, 8.7, 12.646], [0.458, 1.437, 11.642], [1.707, 1.532, 12.641], [3.788, 9.513, 8.243], [1.086, 4.467, 8.152], [6.609, 2.054, 5.591], [2.963, 7.455, 6.273], [4.518, 7.227, 10.175], [4.731, 3.863, 5.966], [8.307, 1.981, 11.571], [4.313, 5.695, 9.78], [4.02, 1.155, 5.437], [1.538, 5.969, 10.992], [10.035, 3.765, 12.23], [3.948, 8.746, 12.296], [8.201, 5.135, 7.273], [9.337, 1.757, 5.843], [6.716, 5.608, 6.704], [1.597, 0.232, 13.644], [8.079, 3.522, 7.3], [2.84, 0.066, 7.475], [6.01, 0.874, 8.466], [1.979, 7.528, 10.898], [5.057, 2.26, 6.124], [9.622, 5.495, 6.502], [9.755, 2.48, 11.28], [6.485, 4.493, 11.883], [3.342, 8.028, 7.75], [1.396, 0.926, 5.396], [5.08, 5.308, 6.691], [0.044, 10.148, 14.11], [6.218, 5.695, 14.869], [7.493, 1.018, 7.787], [0.405, 9.003, 15.213], [7.361, 5.172, 15.879], [1.676, 6.366, 6.29], [0.116, 5.589, 10.307], [7.543, 8.113, 14.194], [9.928, 2.962, 9.731], [4.261, 6.503, 5.893], [3.42, 9.544, 9.822], [6.339, 5.309, 13.259], [0.707, 5.04, 6.64], [8.88, 8.674, 11.749], [0.707, 1.94, 7.668], [3.192, 1.364, 12.043], [5.08, 1.998, 7.737], [4.424, 2.28, 14.502], [9.035, 4.446, 23.894], [8.826, 5.818, 19.721], [2.062, 1.052, 17.644], [3.784, 1.859, 24.999], [7.284, 1.86, 25.001], [4.255, 7.347, 20.802], [5.533, 5.808, 25.374], [5.566, 8.701, 20.158], [5.662, 10.019, 21.774], [9.045, 9.806, 21.81], [2.767, 6.028, 19.229], [1.178, 5.627, 18.056], [0.28, 8.582, 23.618], [9.036, 3.003, 25.423], [3.783, 8.581, 23.615], [7.319, 9.845, 19.687], [8.914, 4.58, 21.854], [3.788, 5.86, 23.416], [0.54, 4.271, 19.528], [0.459, 7.147, 20.666], [7.278, 8.58, 23.616], [9.028, 9.694, 23.901], [7.282, 5.861, 23.416], [9.029, 0.56, 25.373], [2.034, 4.74, 21.788], [3.749, 5.312, 20.968], [5.531, 9.698, 23.904], [7.288, 3.331, 23.607], [2.033, 3.001, 25.417], [0.27, 0.368, 21.226], [6.472, 1.843, 20.085], [7.167, 9.183, 17.098], [9.097, 1.405, 20.341], [0.284, 5.862, 23.414], [5.536, 4.448, 23.892], [5.532, 0.563, 25.38], [0.28, 7.105, 25.004], [0.401, 9.714, 19.624], [3.782, 7.106, 25.004], [2.026, 9.939, 21.777], [9.028, 8.249, 25.428], [9.879, 1.875, 17.61], [1.017, 2.465, 18.605], [6.293, 5.122, 19.258], [0.158, 5.32, 21.178], [0.282, 1.858, 24.998], [2.031, 5.806, 25.37], [3.786, 3.33, 23.606], [2.032, 0.559, 25.371], [0.28, 0.611, 23.414], [2.61, 8.814, 17.832], [7.431, 0.496, 21.332], [7.278, 7.105, 25.005], [7.115, 7.522, 20.827], [8.122, 1.255, 18.517], [2.031, 9.693, 23.899], [7.272, 5.625, 21.17], [7.976, 5.362, 17.9], [8.746, 7.078, 14.17], [1.52, 1.765, 20.479], [4.037, 10.138, 19.76], [5.56, 4.758, 21.79], [3.79, 0.611, 23.416], [2.032, 8.249, 25.426], [5.626, 3.245, 18.94], [6.506, 0.561, 17.455], [7.279, 0.611, 23.417], [0.284, 3.331, 23.604], [5.529, 8.252, 25.433], [2.036, 4.445, 23.892], [9.032, 5.808, 25.372], [5.534, 3.005, 25.419], [3.388, 3.723, 15.872], [3.964, 10.307, 13.772], [4.02, 3.394, 20.166], [0.018, 4.576, 14.651], [8.896, 9.914, 17.77], [4.132, 0.198, 17.585], [7.681, 9.341, 15.212], [5.893, 2.995, 12.302], [1.718, 2.975, 13.457], [5.317, 4.737, 10.676], [9.857, 0.986, 14.675], [7.881, 7.358, 17.676], [4.528, 2.69, 17.434], [6.184, 7.352, 14.772], [0.208, 7.454, 17.814], [2.276, 8.362, 19.99], [4.153, 9.467, 15.702], [10.353, 6.742, 15.572], [5.423, 8.502, 18.072], [0.639, 9.827, 17.312], [4.025, 2.6, 10.512], [9.772, 5.022, 17.105], [3.866, 7.491, 16.612], [1.776, 3.765, 17.347], [9.14, 8.137, 19.568], [7.584, 3.19, 17.921], [2.078, 6.129, 16.264], [3.605, 1.188, 21.23], [9.057, 3.022, 15.681], [7.057, 0.337, 11.544]]}, "run_times": ["melt and quench of 2 cells with the learned potential PET-MAD, 64 runs (174 atoms): 2,160 to 6,438 s each on 4 vCPUs (AMD EPYC, Intel Xeon).", "r²SCAN relaxation in VASP, 128 runs (174 atoms): 1,332 to 7,507 s each on 16 vCPUs (AMD EPYC, Intel Xeon).", "HSE06 single point in VASP, 4 runs (174 atoms): 1,498 to 1,744 s each on 16 vCPUs (AMD EPYC)."]}